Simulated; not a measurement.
{"step": "Al(C2H5)3Cl* → Al(C2H5)3* + Cl*", "face": "CoAl(110)", "about": "Part of a network of reactions for the thermal atomic layer deposition of CoAl on itself. The slab was cut from the crystal at rev-vdW-DF2's lattice (a = 2.839 Å), and is 6.2 Å thick, with its lowest 50% of atoms held and Al and Co outermost. It's the face that NiAl and RhAl have lowest in rev-vdW-DF2, and its surface energy is 5% above that of CoAl's own lowest, (210), at the middle of the film's range of chemical potentials. In rev-vdW-DF2's tests of this slab with Cl, CO and an adatom, a finer k-mesh than the energies' moved an energy of adsorption by up to 0.02 eV (0.8%), a wider cell (where the site was the same) by 0.006 eV (0.3%), and more held layers by 0.04 eV (1.9%), where the percentages are of those energies' mean size. The clean slab has no moment in rev-vdW-DF2, but r²SCAN+rVV10 has a magnetic state that is 41 meV an atom lower, which isn't used.", "method": "Plane-wave PAW DFT in our DFT code. rev-vdW-DF2 made the structures and vibrations, from starts that learned potentials proposed, and r²SCAN+rVV10, optB88-vdW and RPBE are single points on those structures. optB88-vdW is close kin to rev-vdW-DF2, so their agreement shows little, and RPBE has no dispersion, so it binds large fragments too weakly. A star marks what is adsorbed. Each fragment is alone in its cell on a clean face, where a film that grows is crowded and rough. Energies are electronic, with no zero-point energy unless they say so. The slab is Al32Co32, with its lowest 32 atoms held, in a cell of 0.91 nm² by 25 Å, with a dipole correction. Its k-mesh is 2×2 shifted for structures and 3×3 shifted for energies, which are extrapolated from a Gaussian smearing of 0.2 eV. Each energy had a search for lower electronic states. rev-vdW-DF2's also tested for a magnet, and the other methods have spin only where it found one. Wavenumbers are with the slab held still, so by the reduced mass the stretch of a bond to one of its atoms is too low, by up to about half where that atom is much the lighter. Reactants and products are each at their lowest found, and apart, from runs that aren't among those timed here. For a metal complex that any cycle doses, a whole silane, H2, O2, O3 and N2O, that is only among the forms in which it lands from the gas. Atoms count as bonded within 1.22 times the sum of their covalent radii plus 0.1 Å, and hollows of different stacking aren't told apart.", "search": "The learned potential PET-MAD began 18 scans and 40 guesses with the bonds half made, and refined the lowest, which it also tried at 24 other places. Another learned potential climbed from 32 copies of the lowest tops. A second search began from a low pose of Al(C2H5)3Cl* that DFT had relaxed. DFT tried 4 of the lowest paths, and a lower one may exist. Moves between sites and conformers are taken to be faster than the step. One calculator jumped between all these structures, which is the likely cause of any warning on its trajectory's energy.", "known_errors": ["Against 15 barriers of small molecules on Ru, Rh, Ir and NiAl, derived from measurements (three are those of functionals that match molecular beams, one of them RPBE), the mean absolute error was 0.41 eV (46% of the mean size) in rev-vdW-DF2, 0.50 (55%) in r²SCAN+rVV10, 0.35 (39%) in optB88-vdW and 0.16 (18%) in RPBE. On average rev-vdW-DF2 put the 7 from the gas 0.56 eV (77%) too low, the 5 splittings on the surface 0.29 eV (31%) too low and the 3 recombinations 0.28 eV (22%) too high. In rev-vdW-DF2, 29 differences between them of over 0.2 eV (0.87 on average) were 58% off, and 86% had the right sign. So rev-vdW-DF2 missed our pass mark (0.2 eV and 25%, with differences under 50% off and 85% right in sign). RPBE met it. Trends between faces are barely tested. No measured case had a halogen, a precursor or a large ligand, or was on Mo or a silicide.", "In all 26 whole reactions that were checked against tabulated enthalpies (of metal halides, carbonyls and RuO₄), all four methods put the way from the gaseous precursor to the film too far uphill, by a mean 1.6 to 1.9 eV a molecule (47% to 57% of the mean size). Their spread doesn't show this error, and how it's shared among the steps is unknown.", "A random 162 steps were searched again on PET-MAD alone, about three times as hard and from another seed. In rev-vdW-DF2 its top was over 0.1 eV lower (about 14% of a typical barrier) in 24, and that much higher in 11. Only 10 of the lower ones were converged saddles that lead to the products, and those were at most 0.5 eV lower.", "As a test of the program alone, VASP made r²SCAN+rVV10 single points on the same structures for 1099 steps of smaller fragments without spin. Its barriers differed from our DFT code's by a mean 0.004 eV (0.6% of their mean size), and by at most 0.03."], "outcome": "The top is a saddle that was converged on DFT's forces, with a negative curvature along its mode. DFT relaxations from its two sides gave the structures before and after it. Those could stop at 0.05 eV/Å, so either may be a shelf and no true minimum.", "top_above_the_reactants_eV": {"rev-vdW-DF2": 0.08, "r²SCAN+rVV10": 0.02, "optB88-vdW": 0.1, "RPBE": 0.1, "range": "0.08 eV, of values near zero (0.08 eV without RPBE)"}, "reaction_energy_eV": {"rev-vdW-DF2": -0.39, "r²SCAN+rVV10": -0.24, "optB88-vdW": -0.5, "RPBE": -0.85, "range": "0.61 eV, 123% of their mean size (0.26 eV without RPBE)", "signs": "agree"}, "rates": {"about": "By transition-state theory, at kT/h over the highest in free energy of the top and the two sides, with no tunnelling, diffusion or count of equivalent paths. Where two fragments meet, a constant is per site, and is to be multiplied by both coverages. The adsorbate's atoms vibrate harmonically on a rigid slab, with imaginary modes and those under 50 cm⁻¹ raised to that, which understates the entropy of what is loosely bound.", "°C": [200, 300, 400], "forward": {"rev-vdW-DF2_zero_point_change_to_the_top_eV": -0.02, "rev-vdW-DF2_prefactor_over_the_top_at_300_°C_per_s": "2.7e+12", "log10_rate_constant_per_s": {"rev-vdW-DF2": [11.7, 11.8, 11.9], "r²SCAN+rVV10": [12.4, 12.4, 12.5], "optB88-vdW": [11.6, 11.7, 11.9], "RPBE": [11.5, 11.7, 11.8], "range": [0.9, 0.7, 0.7], "range_without_RPBE": [0.8, 0.7, 0.6]}}, "backward": {"rev-vdW-DF2_zero_point_change_to_the_top_eV": -0.01, "rev-vdW-DF2_prefactor_over_the_top_at_300_°C_per_s": "6.2e+10", "log10_rate_constant_per_s": {"rev-vdW-DF2": [5.9, 6.7, 7.2], "r²SCAN+rVV10": [8.2, 8.6, 8.9], "optB88-vdW": [4.6, 5.6, 6.3], "RPBE": [0.8, 2.5, 3.7], "range": [7.4, 6.1, 5.2], "range_without_RPBE": [3.6, 3.0, 2.6]}}}, "in_rev-vdW-DF2": {"apart": {"Al(C2H5)3Cl*": "Al to 2 Al and 2 Co; C to 1 Co; H to 1 Co (×2); C to 1 Al and 1 Co; Cl to 1 Al", "Al(C2H5)3*": "Al to 2 Al and 2 Co; C to 1 Co", "Cl*": "Cl to 1 Al and 2 Co"}, "along_the_path": {"before": {"eV_against_the_top_on_the_structures_mesh": -0.09, "parting_Al1–Cl23_Å": 2.34, "bonded": "Al to 2 Al and 2 Co; C to 1 Co; H to 1 Co (×2); C to 1 Al and 1 Co; Cl to 1 Al"}, "top": {"eV_against_the_top_on_the_structures_mesh": 0.0, "parting_Al1–Cl23_Å": 2.78, "bonded": "Al to 2 Al and 2 Co; C to 1 Al and 1 Co (×2); H to 1 Co (×2); Cl to 1 Al"}, "after": {"eV_against_the_top_on_the_structures_mesh": -0.54, "parting_Al1–Cl23_Å": 4.01, "bonded": "Al to 1 Al and 2 Co; C to 1 Co (×2); Cl to 1 Al and 2 Co"}}, "at_the_top": {"bonds_to_the_slab_Å": {"Al1–Co(s)": [2.38, 2.39], "Al1–Al(s)": [2.78, 2.82], "C2–Co(s)": [2.15], "C2–Al(s)": [2.55], "H6–Co(s)": [1.79], "C9–Co(s)": [2.15], "C9–Al(s)": [2.45], "H15–Co(s)": [1.82], "Cl23–Al(s)": [2.39]}, "own_bonds_Å": {"Al1–C2": 2.45, "C2–C5": 1.53, "C5–H6": 1.14, "Al1–C9": 2.5, "C9–C12": 1.53, "Al1–C16": 1.99, "C16–C19": 1.54, "Al1–Cl23": 2.78}, "bader_charge_e": -0.64, "bader_charges_e": {"Al1": 1.85, "C2": -0.36, "C5": -0.0, "C9": -0.37, "C12": 0.0, "C16": -0.65, "C19": 0.03, "Cl23": -0.77}, "work_function_eV": {"clean": 5.0, "with_it": 4.1}, "d_band_centre_of_the_bonded_atoms_when_clean_eV": -0.72, "largest_move_of_a_slab_atom_Å": 0.26, "wavenumbers_cm-1": "90i 48 73 84 95 123 141 148 161 175 184 194 212 228 230 235 250 269 306 320 347 385 407 578 601 633 650 907 914 920 945 977 980 988 1000 1007 1174 1188 1192 1221 1250 1269 1290 1299 1364 1389 1393 1396 1418 1438 1445 1455 1480 1504 2471 2524 2691 2750 2764 2802 2883 2893 2902 2916 2938 2969 2988 2994 3008", "structure_Å": "Al1 0.00 0.00 1.87; C2 1.88 1.57 1.92; H3 2.89 1.10 1.98; H4 1.46 1.08 2.83; C5 2.04 3.03 2.32; H6 2.66 3.67 1.60; H7 1.08 3.55 2.48; H8 2.65 3.13 3.24; C9 -0.80 -2.36 1.87; H10 -0.07 -3.22 1.91; H11 -0.38 -1.83 2.76; C12 -2.14 -2.93 2.35; H13 -2.87 -2.14 2.58; H14 -2.01 -3.56 3.25; H15 -2.65 -3.64 1.63; C16 -0.81 0.39 3.64; H17 -0.25 -0.12 4.44; H18 -1.80 -0.10 3.60; C19 -1.00 1.88 3.99; H20 -0.04 2.38 4.16; H21 -1.52 2.42 3.18; H22 -1.60 2.00 4.91; Cl23 2.27 -1.58 2.20; Al(s) 1.67 -1.18 -0.08; Al(s) -1.65 1.16 -0.05; Co(s) -0.85 -1.26 0.02; Co(s) 0.90 1.23 0.04; Al(s) 3.35 1.13 -0.11; Co(s) 2.44 3.47 -0.17; Al(s) 0.05 -3.53 -0.11; Co(s) -2.47 -3.45 -0.17"}}, "run_times": ["a search for a fragment's poses with the learned potential PET-MAD (87 atoms): 711 s on 16 vCPUs (AMD EPYC).", "a search for a step's saddles with the learned potential PET-MAD, 2 runs (87 atoms): 1,065 to 1,548 s each on 16 vCPUs (AMD EPYC, Intel Xeon).", "rev-vdW-DF2 search for a saddle and its ends in our DFT code, with the learned potential PET-MAD choosing the steps, 3 runs (87 atoms): 135 to 438 s each on 16 vCPUs (AMD EPYC, Intel Xeon).", "rev-vdW-DF2 relaxation of a slab in our DFT code (64 atoms): 17 s on 16 vCPUs (AMD EPYC).", "rev-vdW-DF2 single point on a slab in our DFT code, with a search for lower electronic states, 3 runs (64 to 87 atoms): 11 to 269 s each on 16 vCPUs (AMD EPYC).", "r²SCAN+rVV10 single point on a slab in our DFT code, with a search for lower electronic states, 2 runs (64 to 87 atoms): 66 to 119 s each on 16 vCPUs (AMD EPYC, Intel Xeon).", "optB88-vdW single point on a slab in our DFT code, with a search for lower electronic states, 2 runs (64 to 87 atoms): 23 to 99 s each on 16 vCPUs (AMD EPYC).", "RPBE single point on a slab in our DFT code, with a search for lower electronic states, 2 runs (64 to 87 atoms): 18 to 26 s each on 16 vCPUs (AMD EPYC).", "searches for saddles and their ends with a learned potential, and not DFT (87 atoms): 39 s on one shared H100.", "rev-vdW-DF2 force constants of an adsorbate by finite differences in our DFT code, 4 runs (87 atoms): 345 to 1,079 s each on 16 vCPUs (AMD EPYC, Intel Xeon)."]}